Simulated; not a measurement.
{"step": "CNH2* → NH2* + C*", "face": "D0₂₃-ZrAl₃(110)", "about": "Part of a network of reactions for the thermal atomic layer deposition of ZrAl3 on itself. The slab was cut from the crystal at rev-vdW-DF2's lattice (a = 4.007, c = 17.296 Å), and is 8.6 Å thick, with its lowest 57% of atoms held and Al outermost. In rev-vdW-DF2 it had the lowest surface energy of 26 endings of 5 low-index faces that aren't polar, each in its smallest cell, at chemical potentials midway between those of the film's equilibria with its two neighbouring solids. In rev-vdW-DF2's tests of this slab with Cl, CO and an adatom, a finer k-mesh than the energies' moved an energy of adsorption by up to 0.03 eV (1.9%), a wider cell (where the site was the same) by 0.01 eV (0.7%), and more held layers by 0.05 eV (3.6%), where the percentages are of those energies' mean size. The film is taken to be this form of the crystal, though it may grow in another, or be amorphous.", "method": "Plane-wave PAW DFT in our DFT code. rev-vdW-DF2 made the structures and vibrations, from starts that learned potentials proposed, and r²SCAN+rVV10, optB88-vdW and RPBE are single points on those structures. optB88-vdW is close kin to rev-vdW-DF2, so their agreement shows little, and RPBE has no dispersion, so it binds large fragments too weakly. A star marks what is adsorbed. Each fragment is alone in its cell on a clean face, where a film that grows is crowded and rough. Energies are electronic, with no zero-point energy unless they say so. The slab is Al66Zr18, with its lowest 48 atoms held, in a cell of 1.47 nm² by 25 Å, with a dipole correction. Its k-mesh is 2×2 shifted for structures and 3×3 shifted for energies, which are extrapolated from a Gaussian smearing of 0.2 eV. Each energy had a search for lower electronic states. rev-vdW-DF2's also tested for a magnet, and the other methods have spin only where it found one. Wavenumbers are with the slab held still, so by the reduced mass the stretch of a bond to one of its atoms is too low, by up to about half where that atom is much the lighter. Reactants and products are each at their lowest found, and apart, from runs that aren't among those timed here. Atoms count as bonded within 1.22 times the sum of their covalent radii plus 0.1 Å, and hollows of different stacking aren't told apart.", "search": "The learned potential PET-MAD began 18 scans and 40 guesses with the bonds half made, and refined the lowest, which it also tried at 24 other places. Another learned potential climbed from 32 copies of the lowest tops. DFT tried 2 of the lowest paths, and a lower one may exist. Moves between sites and conformers are taken to be faster than the step. One calculator jumped between all these structures, which is the likely cause of any warning on its trajectory's energy.", "known_errors": ["Against 15 barriers of small molecules on Ru, Rh, Ir and NiAl, derived from measurements (three are those of functionals that match molecular beams, one of them RPBE), the mean absolute error was 0.41 eV (46% of the mean size) in rev-vdW-DF2, 0.50 (55%) in r²SCAN+rVV10, 0.35 (39%) in optB88-vdW and 0.16 (18%) in RPBE. On average rev-vdW-DF2 put the 7 from the gas 0.56 eV (77%) too low, the 5 splittings on the surface 0.29 eV (31%) too low and the 3 recombinations 0.28 eV (22%) too high. In rev-vdW-DF2, 29 differences between them of over 0.2 eV (0.87 on average) were 58% off, and 86% had the right sign. So rev-vdW-DF2 missed our pass mark (0.2 eV and 25%, with differences under 50% off and 85% right in sign). RPBE met it. Trends between faces are barely tested. No measured case had a halogen, a precursor or a large ligand, or was on Mo or a silicide.", "A random 162 steps were searched again on PET-MAD alone, about three times as hard and from another seed. In rev-vdW-DF2 its top was over 0.1 eV lower (about 14% of a typical barrier) in 24, and that much higher in 11. Only 10 of the lower ones were converged saddles that lead to the products, and those were at most 0.5 eV lower.", "As a test of the program alone, VASP made r²SCAN+rVV10 single points on the same structures for 1099 steps of smaller fragments without spin. Its barriers differed from our DFT code's by a mean 0.004 eV (0.6% of their mean size), and by at most 0.03."], "outcome": "The top is a saddle that was converged on DFT's forces, with a negative curvature along its mode. DFT relaxations from its two sides gave the structures before and after it. Those could stop at 0.05 eV/Å, so either may be a shelf and no true minimum.", "top_above_the_reactants_eV": {"rev-vdW-DF2": 0.65, "r²SCAN+rVV10": 0.62, "optB88-vdW": 0.58, "RPBE": 0.87, "range": "0.29 eV, 43% of their mean size (0.07 eV without RPBE)"}, "reaction_energy_eV": {"rev-vdW-DF2": -1.22, "r²SCAN+rVV10": -1.38, "optB88-vdW": -1.29, "RPBE": -0.96, "range": "0.42 eV, 35% of their mean size (0.16 eV without RPBE)", "signs": "agree"}, "rates": {"about": "By transition-state theory, at kT/h over the highest in free energy of the top and the two sides, with no tunnelling, diffusion or count of equivalent paths. Where two fragments meet, a constant is per site, and is to be multiplied by both coverages. The adsorbate's atoms vibrate harmonically on a rigid slab, with imaginary modes and those under 50 cm⁻¹ raised to that, which understates the entropy of what is loosely bound.", "°C": [200, 300, 400], "forward": {"rev-vdW-DF2_zero_point_change_to_the_top_eV": -0.09, "rev-vdW-DF2_prefactor_over_the_top_at_300_°C_per_s": "4.8e+12", "log10_rate_constant_per_s": {"rev-vdW-DF2": [6.7, 7.8, 8.6], "r²SCAN+rVV10": [7.0, 8.0, 8.8], "optB88-vdW": [7.4, 8.4, 9.1], "RPBE": [4.3, 5.8, 6.9], "range": [3.1, 2.6, 2.2], "range_without_RPBE": [0.7, 0.6, 0.5]}}, "backward": {"rev-vdW-DF2_zero_point_change_to_the_top_eV": -0.05, "rev-vdW-DF2_prefactor_over_the_top_at_300_°C_per_s": "1.5e+13", "log10_rate_constant_per_s": {"rev-vdW-DF2": [-6.2, -2.8, -0.4], "r²SCAN+rVV10": [-7.6, -3.9, -1.3], "optB88-vdW": [-6.3, -2.9, -0.4], "RPBE": [-5.8, -2.5, -0.1], "range": [1.8, 1.4, 1.2], "range_without_RPBE": [1.4, 1.1, 0.9]}}}, "in_rev-vdW-DF2": {"apart": {"CNH2*": "C to 2 Al", "C*": "C to 2 Al and 2 Zr", "NH2*": "N to 2 Al"}, "along_the_path": {"before": {"eV_against_the_top_on_the_structures_mesh": -0.54, "parting_C1–N2_Å": 1.52, "bonded": "C to 2 Al and 2 Zr; N to 1 Al"}, "top": {"eV_against_the_top_on_the_structures_mesh": 0.0, "parting_C1–N2_Å": 2.13, "bonded": "C to 2 Al and 2 Zr; N to 1 Al"}, "after": {"eV_against_the_top_on_the_structures_mesh": -1.76, "parting_C1–N2_Å": 3.52, "bonded": "C to 2 Al and 2 Zr; N to 2 Al"}}, "at_the_top": {"bonds_to_the_slab_Å": {"C1–Al(s)": [1.88, 1.92], "C1–Zr(s)": [2.35, 2.35], "N2–Al(s)": [1.88]}, "own_bonds_Å": {"N2–H3": 1.02, "N2–H4": 1.02}, "bader_charge_e": -2.46, "bader_charges_e": {"C1": -1.96, "N2": -1.23, "H3": 0.36, "H4": 0.36}, "work_function_eV": {"clean": 4.21, "with_it": 3.99}, "d_band_centre_of_the_bonded_atoms_when_clean_eV": 1.24, "largest_move_of_a_slab_atom_Å": 0.52, "wavenumbers_cm-1": "310i 104 221 320 471 513 551 617 821 1494 3401 3509", "structure_Å": "C1 0.00 0.00 0.06; N2 -0.74 -0.76 1.90; H3 -1.13 0.05 2.39; H4 0.07 -1.13 2.39; Zr(s) 1.31 -1.37 -1.32; Zr(s) -1.39 1.29 -1.32; Al(s) 1.31 1.34 0.11; Al(s) -1.34 -1.36 0.23"}}, "run_times": ["a search for a fragment's poses with the learned potential PET-MAD (88 atoms): 276 s on 16 vCPUs (Intel Xeon).", "a search for a step's saddles with the learned potential PET-MAD (88 atoms): 1,495 s on 16 vCPUs (AMD EPYC).", "rev-vdW-DF2 search for a saddle and its ends in our DFT code, with the learned potential PET-MAD choosing the steps (88 atoms): 574 s on 16 vCPUs (AMD EPYC).", "rev-vdW-DF2 relaxation of a slab in our DFT code (84 atoms): 34 s on 16 vCPUs (Intel Xeon).", "rev-vdW-DF2 single point on a slab in our DFT code, with a search for lower electronic states, 3 runs (84 to 88 atoms): 63 to 976 s each on 16 vCPUs (AMD EPYC, Intel Xeon).", "r²SCAN+rVV10 single point on a slab in our DFT code, with a search for lower electronic states, 2 runs (84 to 88 atoms): 99 to 114 s each on 16 vCPUs (AMD EPYC).", "optB88-vdW single point on a slab in our DFT code, with a search for lower electronic states, 2 runs (84 to 88 atoms): 32 to 56 s each on 16 vCPUs (AMD EPYC).", "RPBE single point on a slab in our DFT code, with a search for lower electronic states, 2 runs (84 to 88 atoms): 31 to 33 s each on 16 vCPUs (AMD EPYC).", "searches for saddles and their ends with a learned potential, and not DFT (88 atoms): 24 s on one shared H100.", "rev-vdW-DF2 force constants of an adsorbate by finite differences in our DFT code (88 atoms): 515 s on 16 vCPUs (Intel Xeon)."]}